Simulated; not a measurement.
{"formula": "YNi2P2", "space_group": "I4/mmm", "property": "surface energy and work function", "of": {"face": "(1 0 3)", "termination": "Ni, with P at 0.30 Å beneath it as cut"}, "method": {"name": "r²SCAN on a slab", "program": "dft", "known_error": "In our r²SCAN tests, work functions were 0.2 eV too low on average and up to 0.7 (37 faces of 16 crystals), and five elements' mean surface energies within 21% of measurement; compounds' are untested."}, "notes": ["The slab has no spin, so any moment that Ni would take up at the face is left out.", "The surface stress is rough: in our test on one face of a metal, it went from 0.8 to 1.9 N/m with the mesh and the thickness.", "The slab is bare and stoichiometric. A learned potential (PET-OMat) chose its cut and starting positions, from which r²SCAN relaxed it. A reconstruction may have been missed, and no other thickness was tried."], "structure": {"cell": {"a": 3.864, "c": 9.327}, "sites": [["Y", "2a", 0, 0, 0], ["Ni", "4d", 0, 0.5, 0.25], ["P", "4e", 0, 0, 0.3757]], "relaxed_in": "r²SCAN", "starting_structure": "a calculated one from the Materials Project", "slab": {"atoms": 30, "thickness_A": 14.5, "surface_cell": {"a": 3.86, "b": 7.69, "gamma": 104.6}}}, "values": {"surface_energy_J_per_m2": 1.08, "work_function_eV": 3.94, "tensile_surface_stress_averaged_over_directions_N_per_m": 1.8, "outer_atoms_move_out_from_slab_middle_A": {"Ni": -0.36}}, "ground_state": {"method": "r²SCAN", "program": "dft", "energy_above_hull_meV_per_atom": 0, "magnetic_order": "none"}, "notes_on_the_results": {"notes": ["The cut breaks 20.9 Y–Ni (3.03 Å), 13.9 Y–P (2.97 Å), 7.0 Ni–Ni (2.73 Å), 7.0 Ni–P (2.26 Å) and 3.5 P–P (2.32 Å) bonds per nm², for the two new faces together."]}, "run_times": {"this_property": ["The learned potential PET-OMat, first guess at the structure, which DFT may not use (5 atoms): 8 s on 4 vCPUs (AMD EPYC).", "The learned potential PET-OMat, screening and relaxations of candidate slabs, 3 runs (at most 112 atoms): from 29 s (1 face) to 2.4 min (12 faces) on 16 vCPUs, summing to 3.5 min.", "r²SCAN relaxation in a fixed cell, 3 runs (cell with vacuum): from 31 s (20 atoms, 100 k-points, 4 steps) to 42 s (30 atoms, 50 k-points, 5 steps) on 16 vCPUs (AMD EPYC), summing to 1.9 min.", "r²SCAN single point, 4 runs: from 16 s (10 atoms, 1,372 k-points) to 63 s (30 atoms, 112 k-points, cell with vacuum) on 16 vCPUs (AMD EPYC), summing to 2.2 min.", "r²SCAN single point, 2 runs (5 atoms): 36 s (3,724 k-points) and 90 s (3,024 k-points) on 4 vCPUs (AMD EPYC).", "Together these used 2.1 vCPU-hours.", "These runs were for 3 cuts of its faces together."]}}